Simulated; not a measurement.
{"formula": "KCu2NbSe4", "space_group": "Ama2", "property": "Bader charges", "method": {"name": "r²SCAN+rVV10, with Bader's analysis of the density", "program": "our DFT code", "known_error": "In our tests on over 100 crystals, our DFT code's and VASP's mean charges of an element differed by 0.01 e in the median, and by about 0.3 e at most, in perchlorates, where our DFT code's match a calculation with all the electrons."}, "notes": ["Sites are numbered by element in the order of the structure's list, and are given only where an element's atoms differ by 0.05 e or more.", "A Bader charge is not an oxidation state: in a salt it's usually smaller, and in an alloy it also counts how the atoms share the space.", "Our own script averages the atoms' charges, and gives any maximum of the density on a bond between two like atoms of a non-metal or metalloid to those atoms.", "The remaining notes are on the crystal's structure and ground state.", "r²SCAN+rVV10 puts Cu's and Ag's filled d levels too high, so such a compound's gap is typically 0.6 to 1.1 eV too narrow, and can close."], "structure": {"cell": {"a": 7.62, "b": 18.814, "c": 5.639}, "sites": [["K", "4b", 0.25, 0.1822, 0], ["Cu", "4a", 0, 0, 0.2634], ["Cu", "4b", 0.25, 0.3929, 0.2453], ["Nb", "4b", 0.25, 0.3895, 0.7454], ["Se", "4b", 0.25, 0.2868, 0.4904], ["Se", "4b", 0.25, 0.4972, 0.4972], ["Se", "8c", 0.0089, 0.1076, 0.4964]], "relaxed_in": "r²SCAN+rVV10", "starting_structure": "a measured one from the Crystallography Open Database"}, "values": {"mean_charges_e": {"K": 0.86, "Cu": 0.34, "Nb": 1.58, "Se": -0.78}, "charges_of_unlike_sites_e": {"Se1": -0.9, "Se2": -0.7, "Se3": -0.76}, "mean_basin_volumes_Å3": {"K": 23.2, "Cu": 14.5, "Nb": 14.8, "Se": 33.7}}, "ground_state": {"method": "r²SCAN+rVV10", "program": "our DFT code", "energy_above_hull_meV_per_atom": 0, "magnetic_order": "none"}, "run_times": {"this_property": ["Our DFT code, r²SCAN+rVV10 single point with Bader charges (16 atoms, 120 k-points): 32 s on 16 vCPUs (AMD EPYC)."]}}